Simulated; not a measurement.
{"formula": "LiCuRhF6", "space_group": "C2/c", "property": "refractive index and optical absorption", "method": {"name": "r²SCAN by independent particles, moved to HSE06's gap, without excitons, local fields, phonons or spin–orbit coupling", "program": "dft", "known_error": "We have no test on magnets, and in our tests on 54 other crystals with direct gaps over 1.2 eV, it missed the refractive index measured below the gap by 3% on average."}, "notes": ["The onsets share the error of HSE06's gap. In our tests on 44 magnetic insulators of 3d metals, HSE06 missed the measured gap, mostly an edge of absorption, by 0.7 eV on average, and was usually too wide.", "Coordinates of k are in the reciprocal axes of the conventional cell.", "The remaining notes are on the crystal's structure and ground state.", "r²SCAN can choose the wrong magnetic order, or give one to a crystal that really has none."], "caution": "Some of these results are doubtful; see the notes after them.", "structure": {"cell": {"a": 4.903, "b": 8.861, "c": 8.943, "beta": 91.47}, "sites": [["Li", "4e", 0, 0.3242, 0.25], ["Cu", "4a", 0, 0, 0], ["Rh", "4e", 0, 0.6556, 0.25], ["F", "8f", 0.1705, 0.1581, 0.3744], ["F", "8f", 0.176, 0.4919, 0.3731], ["F", "8f", 0.1768, 0.1838, 0.8672]], "relaxed_in": "r²SCAN", "starting_structure": "a calculated one from the Alexandria database"}, "values": {"refractive_index_at_long_wavelengths": 1.76, "electronic_permittivity": 3.09, "refractive_index_at_589_nm": 1.82, "refractive_index_at_589_nm_by_polarisation": {"along b": 1.76, "at 28° from c": 1.82, "at 29° from a": 1.88}, "birefringence_at_long_wavelengths": 0.083, "birefringence_at_589_nm": 0.116, "abbe_number": 14, "onset_of_direct_absorption_at_1_per_μm_eV": 3.47, "onset_above_band_gap_eV": 0.04, "onset_of_direct_absorption_at_10_per_μm_eV": 3.7, "direct_absorption_at_589_nm_per_μm": 0, "efficiency_of_an_ideal_solar_cell_0.5_μm_thick_by_direct_absorption_percent": 1.3}, "ground_state": {"method": "r²SCAN", "program": "dft", "energy_above_hull_meV_per_atom": 12, "magnetic_order": "antiferromagnetic", "kind_of_order_is_decided_in_this_method": false}, "notes_on_the_results": {"notes": ["Every transition is moved up by 2.65 eV, which makes the least direct gap 3.47 eV, as in HSE06. The band gap in HSE06 is 3.44 eV, and without phonons nothing is absorbed between the two.", "The transition across r²SCAN's least direct gap, at a point near k = (0, 0.17, 0.22), is forbidden or nearly so: its Kane energy 2|p|²/m is under 0.01 eV. No transition at that point up to 3.0 eV higher has a mean Kane energy of 1 eV.", "The polarisations' onsets lie close together: their spread, from where one reaches 1 per μm to where all do, is 0.02 eV.", "Up to 10 eV, the mean ε₂, smoothed by 0.1 eV, has peaks of 5.7 at 3.8 eV, 1.1 at 5.4 eV, 1.3 at 6.5 eV and 2.0 at 7.3 eV.", "The shift exceeds the gap that it corrects, so the strength of the absorption near the edge is uncertain. Where that absorption is strong, the index is uncertain too, even at long wavelengths. In a magnet one shift for all transitions is crude, and those within an ion's own shell, which colour many such crystals, are missing.", "The remaining notes are on the crystal's structure and ground state.", "The crystal's relaxation began in space group P-31c with 18 atoms in the primitive cell, and didn't keep that symmetry.", "The magnetic order is undecided, since the lowest states are too close to rank with confidence.", "The gap depends on the order: in r²SCAN and on the same k-points, another state, with a net moment of 1.0 μB per formula unit, has a gap that is 0.20 eV narrower.", "Without a U, the gap in r²SCAN of a compound with moments on an open d shell can be several times too narrow."]}, "run_times": {"this_property": ["HSE06 single point with band energies (18 atoms, 45 k-points, bands at 8 k-points, spin-polarised): 31 s on 16 vCPUs (AMD EPYC).", "r²SCAN single point with independent-particle optics (18 atoms, 245 k-points, 138 bands, k·p interpolation between the k-points, spin-polarised): 4.2 min on 16 vCPUs (Intel Xeon).", "r²SCAN single point with independent-particle optics (18 atoms, 245 k-points, 1 k-point for the optics, 33 empty bands, spin-polarised): 98 s on 16 vCPUs (Intel Xeon).", "Together these used 1.7 vCPU-hours."]}}